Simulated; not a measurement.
{"formula": "Ag2BeSnSe4", "space_group": "I-4", "property": "Seebeck coefficient against doping and temperature", "of": {"carriers": "holes"}, "method": {"name": "Boltzmann equation at a constant relaxation time, on HSE06's bands with spin–orbit coupling, as our own script fitted them to its levels and r²SCAN's", "program": "The DFT code and BoltzTraP2 26.3.1", "known_error": "In our tests on 16 doped crystals with gaps under 1 eV in r²SCAN, it missed 66 measured coefficients by 20 μV/K in the median, and nine in ten by under 70."}, "notes": ["BoltzTraP2 interpolated the bands from 326 k-points that symmetry leaves distinct, and misses further points near the edges by about 2 meV.", "Each mass is that of one parabolic band with as many holes and the same conductivity or Seebeck coefficient.", "The values without an axis are for grains of all orientations side by side.", "While one sign of carrier conducts, the coefficient depends on how the relaxation time changes with energy, and not on its length. The second set of values has scattering in proportion to the density of states, which in doped crystals missed measurements by more, nearly always falling short, and sometimes had the wrong sign.", "Doping only moves the Fermi level in the static crystal's bands, which is crude at 10²¹ per cm³. Phonon drag and polarons are left out, and whether the crystal can be so doped or so heated isn't calculated.", "The remaining notes are on the crystal's structure and ground state.", "r²SCAN+rVV10 puts Cu's and Ag's filled d levels too high, so such a compound's gap is typically 0.6 to 1.1 eV too narrow, and can close."], "caution": "Some of these results are doubtful; see the notes after them.", "structure": {"cell": {"a": 5.965, "c": 10.844}, "sites": [["Ag", "2a", 0, 0, 0], ["Ag", "2c", 0, 0.5, 0.25], ["Be", "2b", 0, 0, 0.5], ["Sn", "2d", 0, 0.5, 0.75], ["Se", "8g", 0.2159, 0.227, 0.6127]], "relaxed_in": "r²SCAN+rVV10", "starting_structure": "a calculated one from the Alexandria database"}, "values": {"net_doping_per_cm3": [1e+18, 1e+19, 1e+20, 1e+21], "seebeck_coefficient_microvolt_per_K": {"300 K": [485, 295, 145, 72], "600 K": [636, 440, 258, 123], "900 K": [718, 520, 327, 159]}, "seebeck_coefficient_with_scattering_by_density_of_states_microvolt_per_K": {"300 K": [388, 199, 62, -5], "600 K": [514, 318, 140, 26], "900 K": [588, 399, 210, 66]}, "seebeck_coefficient_by_axis_microvolt_per_K": {"a": {"300 K": [500, 308, 150, 71], "600 K": [642, 445, 261, 123], "900 K": [720, 523, 330, 160]}, "c": {"300 K": [461, 273, 135, 72], "600 K": [624, 429, 251, 121], "900 K": [712, 514, 323, 156]}}, "conductivity_over_relaxation_time_1e18_per_ohm_m_s": {"300 K": [0.042, 0.41, 3.7, 27], "600 K": [0.032, 0.32, 3.1, 24], "900 K": [0.025, 0.25, 2.5, 20]}, "conductivity_over_relaxation_time_by_axis_1e18_per_ohm_m_s": {"a": {"300 K": [0.039, 0.38, 3.7, 27], "600 K": [0.032, 0.32, 3.1, 24], "900 K": [0.026, 0.26, 2.5, 21]}, "c": {"300 K": [0.049, 0.46, 3.6, 26], "600 K": [0.033, 0.32, 3.0, 22], "900 K": [0.024, 0.24, 2.3, 19]}}, "undoped_seebeck_coefficient_microvolt_per_K": {"900 K": -539}, "undoped_seebeck_coefficient_with_scattering_by_density_of_states_microvolt_per_K": {"900 K": -766}, "undoped_seebeck_coefficient_by_axis_microvolt_per_K": {"a": {"900 K": -537}, "c": {"900 K": -544}}, "undoped_conductivity_over_relaxation_time_1e18_per_ohm_m_s": {"900 K": 0.00098}, "undoped_conductivity_over_relaxation_time_by_axis_1e18_per_ohm_m_s": {"a": {"900 K": 0.00099}, "c": {"900 K": 0.00097}}, "undoped_carriers_of_each_sign_per_cm3": {"900 K": 6000000000000000.0}, "fermi_level_below_the_valence_band_top_eV": {"300 K": [-0.08, -0.01, 0.07, 0.22], "600 K": [-0.23, -0.11, 0.02, 0.19], "900 K": [-0.42, -0.25, -0.06, 0.15]}, "conductivity_mass_in_electron_masses": {"300 K": [0.67, 0.69, 0.77, 1.0], "600 K": [0.87, 0.87, 0.92, 1.2], "900 K": [1.1, 1.1, 1.1, 1.4]}, "seebeck_mass_in_electron_masses": {"300 K": [0.94, 0.98, 1.3, 2.5], "600 K": [1.5, 1.5, 1.7, 2.3], "900 K": [1.9, 1.9, 2.0, 2.2]}, "highest_power_factor_over_relaxation_time_1e10_W_per_m_K2_s": {"300 K": 14, "600 K": 35, "900 K": 51}, "doping_at_that_power_factor_per_cm3": {"300 K": 1e+21, "600 K": 1e+21, "900 K": 1e+21}, "seebeck_coefficient_at_that_power_factor_microvolt_per_K": {"300 K": 72, "600 K": 125, "900 K": 159}, "with_a_coefficient_of_at_least_100_microvolt_per_K": {"highest_power_factor_over_relaxation_time_1e10_W_per_m_K2_s": {"300 K": 10}, "doping_at_that_power_factor_per_cm3": {"300 K": 3e+20}, "seebeck_coefficient_at_that_power_factor_microvolt_per_K": {"300 K": 101}}, "gap_of_these_bands_eV": 1.39}, "ground_state": {"method": "r²SCAN+rVV10", "program": "dft", "energy_above_hull_meV_per_atom": 15, "magnetic_order": "none"}, "notes_on_the_results": {"notes": ["The bands are r²SCAN's, corrected by a fit to HSE06's own levels at 41 k-points. Near the edges the fit misses a point that is left out of it by about 2 meV, on average.", "The bands have a gap of 1.39 eV, against a gap of 0.85 eV in r²SCAN with spin–orbit coupling.", "Within 0.3 eV of their top, the valence bands have maxima at Γ (one valley), at Γ (one valley, 0.15 eV lower) and at a point near k = (0.56, 0.01, 0.01) (4 valleys, 0.23 eV lower). Here k is in the reciprocal axes of the conventional cell. Valleys with a barrier of under 15 meV between them count as one.", "The undoped values hang on the gap, and the coefficient above all on the assumption that electrons and holes have the same relaxation time. At 900 K they hold only for a perfect crystal, since a real one's defects can outnumber so few carriers. At 900 K the coefficient can be tens of μV/K off, since the sums count no state over 18 kT from the Fermi level. At 300 and 600 K the gap is too wide for the sums to give them.", "The highest power factor is sought among the dopings of 10¹⁷ to 10²¹ per cm³ that give the coefficient the carriers' own sign, and leave the Fermi level within 0.5 eV of the gap. At 300 and 900 K it is still rising at one of those limits. At 300 K its coefficient is under 100 μV/K in size, so the carriers' own conduction of heat would leave a poor thermoelectric."]}, "run_times": {"this_property": ["r²SCAN single point, 2 runs (8 atoms): 10 s (4×4×4 k-mesh) and 19 s (200 k-points) on 4 vCPUs (AMD EPYC).", "r²SCAN single point with band energies, 2 runs (8 atoms, 128 k-points): 15 s (bands at 3 k-points) and 32 s (bands at 97 k-points) on 4 vCPUs (AMD EPYC).", "r²SCAN+SOC single point with band energies, 8 runs (8 atoms, 5×5×5 k-mesh): from 14 s (bands at 3 k-points) to 39 s (bands at 90 k-points) on 16 vCPUs (AMD EPYC), summing to 3.7 min.", "Gaussian-process model of a hybrid's correction to the bands, 3 runs: 1 to 2 s each on 4 vCPUs (AMD EPYC), summing to 5 s.", "HSE06+SOC single point with band energies, 2 runs (8 atoms, 16 k-points, light settings): 3.3 min (bands at 16 k-points) and 3.6 min (bands at 20 k-points) on 16 vCPUs (AMD EPYC).", "BoltzTraP2, band interpolation and Boltzmann transport (8 atoms, 10 bands, 326 irreducible k-points): 10 s on 4 vCPUs (AMD EPYC).", "BoltzTraP2, band interpolation and search for valleys (8 atoms, 10 bands, 326 irreducible k-points): 9 s on 4 vCPUs (AMD EPYC).", "Together these used 2.9 vCPU-hours."]}}